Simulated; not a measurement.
{"formula": "Cu2HgSnS4", "space_group": "I-42m", "property": "electric field gradients and quadrupole couplings", "method": {"name": "r²SCAN", "program": "dft", "known_error": "These runs use's own PAW data, which differ from the ground state's."}, "notes": ["The gradients are for atoms at rest. Vzz is the tensor's principal value of largest size. A coupling is the size of eQVzz/h, for the isotope's tabulated quadrupole moment Q (Stone, IAEA, INDC(NDS)-0833, 2021).", "Spin–orbit coupling is left out, which can move the gradients at and beside Hg and Sn. In our tests it moved some heavy elements' by next to nothing, and Bi's in Bi₂Se₃ by over half.", "We haven't compared a gradient at Hg with measurement, so the known error doesn't cover it.", "The remaining notes are on the crystal's structure and ground state.", "r²SCAN puts Cu's and Ag's filled d levels too high, so such a compound's gap is typically 0.6 to 1.1 eV too narrow, and can close."], "caution": "Some of these results are doubtful; see the notes after them.", "values": {"sites": {"Cu": {"Vzz_1e21_V_per_m2": -0.51, "asymmetry": 0.0, "isotope": "63Cu", "quadrupole_coupling_size_MHz": 2.72, "highest_NQR_line_MHz": 1.36}, "Hg": {"Vzz_1e21_V_per_m2": 2.44, "asymmetry": 0.0, "Vzz_axis": "along c", "isotope": "201Hg", "quadrupole_coupling_size_MHz": 22.9, "highest_NQR_line_MHz": 11.4}, "Sn": {"Vzz_1e21_V_per_m2": -2.79, "asymmetry": 0.0}, "S": {"Vzz_1e21_V_per_m2": 9.4, "asymmetry": 0.65, "isotope": "33S", "quadrupole_coupling_size_MHz": 15.8, "highest_NQR_line_MHz": 8.42}}}, "structure": {"cell": {"a": 5.587, "c": 10.931}, "sites": [["Cu", "4d", 0, 0.5, 0.25], ["Hg", "2a", 0, 0, 0], ["Sn", "2b", 0, 0, 0.5], ["S", "8i", 0.2399, 0.2399, 0.3588]], "relaxed_in": "r²SCAN", "starting_structure": "a calculated one from the Materials Project"}, "ground_state": {"method": "r²SCAN", "program": "dft", "energy_above_hull_meV_per_atom": 6, "magnetic_order": "none"}, "notes_on_the_results": {"notes": ["At Cu, Sn and S, a coarser mesh of k-points may change the gradient by up to a quarter, or by 0.04 × 10²¹ V/m² where it is small."]}, "run_times": {"this_property": ["r²SCAN single point with electric field gradients (8 atoms, 2,304 k-points): 2.2 min on 4 vCPUs (Intel Xeon).", "r²SCAN single point with electric field gradients on a coarser k-mesh as a check (8 atoms, 1,024 k-points): 21 s on 4 vCPUs (Intel Xeon).", "Together these used 10 vCPU-minutes."]}}